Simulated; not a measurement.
{"formula": "Ba8AuIn2", "space_group": "C2/m", "property": "Bader charges", "method": {"name": "r²SCAN, with Bader's analysis of the density", "program": "our DFT code", "known_error": "In our tests on over 100 crystals, our DFT code's and VASP's mean charges of an element differed by 0.01 e in the median, and by about 0.3 e at most, in perchlorates, where our DFT code's match a calculation with all the electrons."}, "notes": ["Sites are numbered by element in the order of the structure's list, and are given only where an element's atoms differ by 0.05 e or more.", "A Bader charge is not an oxidation state: in a salt it's usually smaller, and in an alloy it also counts how the atoms share the space.", "Our own script averages the atoms' charges, and gives any maximum of the density on a bond between two like atoms of a non-metal or metalloid to those atoms.", "Electrons between the atoms, as in an electride, count as an atom's unless the density has a maximum there.", "The values leave out spin–orbit coupling."], "caution": "The crystal's structure or ground state is in some doubt; see the notes after the results.", "values": {"mean_charges_e": {"Ba": 0.83, "Au": -2.22, "In": -2.21}, "charges_of_unlike_sites_e": {"Ba1": 0.76, "Ba2": 0.92, "Ba3": 0.81, "Ba4": 0.82}, "mean_basin_volumes_Å3": {"Ba": 39.0, "Au": 55.8, "In": 63.2}}, "structure": {"cell": {"a": 21.236, "b": 5.979, "c": 8.183, "beta": 107.93}, "sites": [["Ba", "4i", 0.0978, 0, 0.4196], ["Ba", "4i", 0.1567, 0, 0.9542], ["Ba", "4i", 0.2903, 0, 0.7058], ["Ba", "4i", 0.4728, 0, 0.2045], ["Au", "2a", 0, 0, 0], ["In", "4i", 0.3172, 0, 0.2968]], "relaxed_in": "r²SCAN", "starting_structure": "a calculated one from the Alexandria database"}, "ground_state": {"method": "r²SCAN", "program": "our DFT code", "energy_above_hull_meV_per_atom": 26, "magnetic_order": "ferromagnetic", "kind_of_order_is_decided_in_this_method": false}, "notes_on_the_results": {"notes": ["The remaining notes are on the crystal's structure and ground state.", "The magnetic order is undecided, since a rougher run with opposed spins, which are slight within the atomic spheres, ended near or below parallel spins and wasn't followed up. DFT often gives a metal weak moments that the real one lacks, so this one's may not be real."]}, "run_times": {"this_property": ["Our DFT code, r²SCAN single point with Bader charges, 2 runs (11 atoms, 200 k-points, spin-polarised): 84 s to 2.3 min each on 16 vCPUs (AMD EPYC)."]}}